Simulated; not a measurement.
{"formula": "K2Sn2S5", "space_group": "C2/c", "property": "relaxed structure and ground state", "method": {"name": "vdW-DF2", "program": "VASP 6.6.1", "in_general": "The crystal is relaxed with density functional theory in VASP, a plane-wave PAW code, using vdW-DF2, a nonlocal van der Waals functional, with spin. DFT starts from a learned potential's guess (PET-MAD or PET-OMat) where that lies near the starting structure, and from the starting structure too where the guess goes far. A few collinear magnetic orders are tried wherever a moment survives, and the relaxation keeps the starting symmetry unless such an order lowers it. All this is at 0 K, for perfectly ordered crystals, without zero-point energy, spin–orbit coupling or a Hubbard U. VASP gives the energies, forces and stresses, and our own optimiser moves the atoms and the cell, with the stress corrected for the finite cutoff."}, "structure": {"cell": {"a": 11.545, "b": 7.895, "c": 11.99, "beta": 107.83}, "sites": [["K", "8f", 0.2168, 0.1629, 0.3162], ["Sn", "8f", 0.0926, 0.3413, 0.941], ["S", "4e", 0, 0.8283, 0.25], ["S", "8f", 0.0231, 0.3674, 0.1203], ["S", "8f", 0.202, 0.0439, 0.0422]], "relaxed_in": "vdW-DF2", "starting_structure": "a calculated one from the Materials Project", "before_relaxation": {"space_group": "C2/c", "cell": {"a": 11.124, "b": 7.84, "c": 11.684, "beta": 108.38}, "sites": [["K", "8f", 0.2193, 0.165, 0.3168], ["Sn", "8f", 0.0939, 0.3439, 0.9422], ["S", "4e", 0, 0.8164, 0.25], ["S", "8f", 0.0191, 0.3687, 0.1175], ["S", "8f", 0.1964, 0.0512, 0.0379]]}}, "values": {"volume_Å3_per_atom": 28.9, "density_g_per_cm3": 3.04, "formation_energy_eV_per_atom": -0.846, "band_gap_eV": 1.01, "least_direct_gap_eV": 1.21, "magnetic_order": "none"}, "notes_on_the_results": {"notes": ["Relaxed K₂Sn₂S₅: space group C2/c, 18 atoms in the primitive cell, 28.90 Å³ per atom, 3.04 g/cm³", "Neighbours: K has 8 S at 3.15 to 3.82 Å [1 more S at 4.24 Å]. Sn has 5 S at 2.49 to 2.76 Å [SnS₅ trigonal bipyramid]. S1 has 2 Sn at 2.59 Å (118° apart) and 4 K (2 at 3.56 and 2 at 3.82 Å). S2 has 2 Sn at 2.52 and 2.65 Å (96° apart) and 3 K (1 at 3.15, 1 at 3.49 and 1 at 3.69 Å). S3 has 2 Sn at 2.49 and 2.76 Å (91° apart) and 3 K (1 at 3.21, 1 at 3.37 and 1 at 3.44 Å). The shortest Sn–Sn distance is 3.76 Å and K–Sn 3.98 Å.", "Formation energy: −0.846 eV per atom, from bcc K (space group Im-3m), grey Sn (space group Fd-3m) and orthorhombic S₈ (space group Fddd).", "Magnetism: no moments survive from a start with parallel spins.", "Band gap (vdW-DF2): 1.01 eV, indirect, from the zone-boundary point k = (1, 0, 0) to Γ. The least direct gap is 1.21 eV, at Γ. Here k is in the reciprocal axes of the conventional cell."]}, "run_times": {"this_calculation": ["VASP, vdW-DF2 single point, 2 runs (18 atoms): 1.7 min (48 k-points) and 4.3 min (15 k-points, spin-polarised, light settings) on 32 vCPUs.", "The learned potential PET-OMat, finite-difference Hessian to precondition DFT's relaxation (18 atoms): 6 s on 4 vCPUs (AMD EPYC).", "VASP, vdW-DF2 relaxation (18 atoms, 15 k-points, 5 steps): 4.0 min on 32 vCPUs (AMD EPYC).", "VASP, vdW-DF2 single point with band energies (18 atoms, 24 k-points, bands at 72 k-points): 5.2 min on 32 vCPUs (Intel Xeon).", "Together these used 8.1 vCPU-hours."]}}